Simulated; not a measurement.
{"formula": "Mg16HfAl12", "space_group": "R3m", "property": "orbital make-up of the electronic states", "method": {"name": "r²SCAN, with Löwdin's projections of the states", "program": "our DFT code", "known_error": "In our tests on 61 crystals, our DFT code and VASP agreed within 0.05 eV on a centre and 1 point on a share nine times in ten, but another choice of orbitals often changes a share by 10 to 60% of itself, and typically moves a centre by 0.1 eV, or by 0.3 for an early metal's d and 0.7 for a metal's p."}, "notes": ["Our DFT code projects the states on free atoms' orbitals, made orthogonal by Löwdin's method, and our own script averages over energy, so counts and shares are approximate.", "A shell's centre is the mean energy of the middle 80% of its filled states, over all its element's atoms, and its marks are the means around their 10% and 90% points. Its count includes its share of the bonds, so a formally empty shell has one too.", "Energies are from the Fermi level, and states are counted down to −17 eV. A shell may have gaps between its marks, so its centre is a mean and needn't be a level. Weight in a distant band can pull a mark far out, and the centre too.", "Densities of states are of both spins, and are converged to about 5%, except beside narrow peaks and in dips. Those at the Fermi level are averaged over about 0.1 eV, so beside a steep edge they take in its tail.", "These states are calculated without spin–orbit coupling, which would split Hf 5d."], "caution": "Some of these results are doubtful; see the notes after them.", "structure": {"cell": {"a": 14.928, "c": 8.777}, "sites": [["Mg", "3a", 0, 0, 0], ["Mg", "9b", 0.1085, 0.8915, 0.4929], ["Mg", "9b", 0.1132, 0.8868, 0.8796], ["Mg", "9b", 0.1989, 0.8011, 0.1141], ["Mg", "18c", 0.0326, 0.3604, 0.3587], ["Hf", "3a", 0, 0, 0.3667], ["Al", "9b", 0.2122, 0.7878, 0.5946], ["Al", "9b", 0.2729, 0.7271, 0.3482], ["Al", "18c", 0.0013, 0.1794, 0.1852]], "relaxed_in": "r²SCAN", "starting_structure": "a calculated one from the Materials Project"}, "values": {"filled_shells": {"Hf 5d": {"electrons_per_atom": 3.5, "centre_eV": -2.02, "lower_mark_eV": -5.2, "upper_mark_eV": -0.3}, "Al 3p": {"electrons_per_atom": 3.0, "centre_eV": -3.33, "lower_mark_eV": -6.6, "upper_mark_eV": -1.0}}, "states_at_the_fermi_level_per_eV_per_atom": 0.37, "mean_states_per_eV_per_atom_in_ranges_from_the_fermi_level": {"−1.5 to 0 eV": 0.34, "−0.3 to 0 eV": 0.3, "0 to 0.3 eV": 0.42, "0 to 1.5 eV": 0.46}, "shares_at_the_fermi_level_percent": {"Al 3p": 34, "Hf 5d": 11, "the rest": 55}, "states_at_the_fermi_level_per_eV_per_atom_of_its_element": {"Hf 5d": 1.13, "Al 3p": 0.3}}, "ground_state": {"method": "r²SCAN", "program": "our DFT code", "energy_above_hull_meV_per_atom": 39, "magnetic_order": "none"}, "notes_on_the_results": {"notes": ["Within 1.5 eV of the Fermi level the density of states, per eV and atom and averaged over about 0.1 eV, is highest (0.50) at +0.85 eV. Within 1.5 eV of the Fermi level it is lowest (0.26) at −0.70 eV.", "The rest of the states lies in shells that aren't named, such as most elements' outer s, or in no orbital, as between the atoms. At the Fermi level it is so large that the named shells are a poor description. Most metals' empty p shells aren't projected on, so their neighbours' counts and shares take in part of that weight."]}, "run_times": {"this_property": ["Our DFT code, r²SCAN single point with density of states (29 atoms, 5×5×5 k-mesh, 9×9×9 k-mesh for the density of states): 2.9 min on 16 vCPUs (Intel Xeon)."]}}